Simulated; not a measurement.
{"formula": "Co3FeO8", "space_group": "Cc", "property": "a calculation that gave no result", "of": {"calculation": "magnetocrystalline anisotropy", "settings": {"functional": "r2SCAN", "self-consistent": false}}, "method": {"name": "magnetocrystalline anisotropy, for the crystal as relaxed in r²SCAN+U (U = 2.3 eV on Co and 2.5 eV on Fe)", "program": "dft"}, "notes": ["The remaining notes are on the crystal's structure and ground state.", "In our tests on oxides, the gap in r²SCAN with a U missed measured ones by 0.5 eV on average, and was about as often too wide as too narrow.", "r²SCAN+U can choose the wrong magnetic order, or give one to a crystal that really has none.", "With a U, an order of the d orbitals can distort a crystal far more than it really does."], "caution": "The crystal's structure or ground state is in some doubt; see the notes after the results.", "structure": {"cell": {"a": 5.55, "b": 9.666, "c": 8.779, "beta": 91.7}, "sites": [["Co", "4a", 0, 0.0824, 0], ["Co", "4a", 0.0044, 0.4148, 0.4942], ["Co", "4a", 0.2461, 0.1673, 0.4991], ["Fe", "4a", 0.2505, 0.332, 0.2163], ["O", "4a", 0.0135, 0.0798, 0.6069], ["O", "4a", 0.0206, 0.2561, 0.3776], ["O", "4a", 0.2483, 0.0009, 0.8911], ["O", "4a", 0.2495, 0.3347, 0.6073], ["O", "4a", 0.2488, 0.4814, 0.3752], ["O", "4a", 0.2515, 0.1613, 0.1065], ["O", "4a", 0.4653, 0.261, 0.3759], ["O", "4a", 0.4979, 0.0842, 0.6044]], "relaxed_in": "r²SCAN+U (U = 2.3 eV on Co and 2.5 eV on Fe)", "starting_structure": "a calculated one from the Materials Project"}, "ground_state": {"method": "r²SCAN+U", "program": "dft", "energy_above_hull_meV_per_atom": 206, "magnetic_order": "ferrimagnetic", "kind_of_order_is_decided_in_this_method": false}, "notes_on_the_results": {"notes": ["The anisotropy is not settled, since the spins' response to spin–orbit coupling comes out unstable. An unstable response may be the method's fault, or the calculated collinear order may be no minimum.", "The remaining notes are on the crystal's structure and ground state.", "The crystal's relaxation began in space group P6_3mc with 24 atoms in the primitive cell, and didn't keep that symmetry.", "The magnetic order is undecided, since the states that were compared may fill their orbitals differently."]}, "run_times": {"this_calculation": ["r²SCAN single point with force-theorem magnetic anisotropy, stopped by an error, 3 runs (24 atoms, 75 k-points, spin-polarised): 64 s to 3.8 min each on 16 vCPUs, summing to 7.2 min."]}}